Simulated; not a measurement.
{"formula": "Cs6AuH5", "space_group": "C2/m", "property": "Mössbauer parameters", "of": {"nucleus": "197Au"}, "method": {"name": "r²SCAN+rVV10", "program": "dft", "known_error": "Those of linear gold(I) were 11 to 38% too small, and those of square-planar gold(III) up to 1.9 mm/s off, most of all where the measured one is near zero."}, "notes": ["Spin–orbit coupling is left out, which can move the gradients at and beside Au. In our tests it moved some heavy elements' by next to nothing, and Bi's in Bi₂Se₃ by over half.", "The line was fitted to shifts from −1.47 to +2.45 mm/s, so one outside that range may be further off.", "The remaining notes are on the crystal's structure and ground state.", "The gap in r²SCAN+rVV10 is typically 20 to 30% too narrow, by our tests."], "structure": {"cell": {"a": 7.932, "b": 13.709, "c": 7.894, "beta": 109.65}, "sites": [["Cs", "4i", 0.267, 0, 0.7304], ["Cs", "8j", 0.2308, 0.3199, 0.7411], ["Au", "2a", 0, 0, 0], ["H", "2d", 0, 0.5, 0.5], ["H", "4g", 0, 0.3316, 0], ["H", "4h", 0, 0.1622, 0.5]], "relaxed_in": "r²SCAN+rVV10", "starting_structure": "a calculated one from the Alexandria database"}, "values": {"sites": {"Au": {"isomer_shift_mm_per_s": null, "quadrupole_splitting_mm_per_s": -0.07, "Vzz_1e21_V_per_m2": -0.66, "asymmetry": 0.66, "Vzz_axis": "at 72° to its shortest bond (to Cs)"}}}, "ground_state": {"method": "r²SCAN+rVV10", "program": "dft", "energy_above_hull_meV_per_atom": 37, "magnetic_order": "none"}, "notes_on_the_results": {"notes": ["The parameters are for atoms at rest. Velocities are for the γ ray of 77.3 keV. The splitting has the sign of eQVzz, for the ground level's tabulated quadrupole moment Q of +547 mb (Stone, IAEA, INDC(NDS)-0833, 2021).", "At Au the isomer shift comes out as +9.50 mm/s.", "By Löwdin's projections in the DFT code, Au's d orbitals hold 9.80 electrons, and dxy + dx²−y² − (dxz + dyz)/2 − dz² is 0.00, with z along the axis of Vzz. These counts move charge from anions to cations, so they compare only between sites with like neighbours, and to about 0.03 electron. A positive imbalance makes Vzz more positive, but uneven p orbitals, which aren't counted, often outweigh it.", "The isomer shift is against a source in Pt, from the density at the nucleus by a straight line that is fitted to the measured shifts of 12 sites. It misses those by nearly a fifth of their range, so the shift isn't given as a value."]}, "run_times": {"this_property": ["r²SCAN+rVV10 single point with electric field gradients (12 atoms, 96 k-points): 53 s on 4 vCPUs (Intel Xeon).", "r²SCAN+rVV10 single point (12 atoms, 96 k-points): 13 s on 16 vCPUs (Intel Xeon).", "Together these used 7.0 vCPU-minutes."]}}